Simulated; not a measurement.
{"formula": "CaCdSbI", "space_group": "R-3m", "property": "effective masses", "method": {"name": "r²SCAN+rVV10 without spin–orbit coupling or phonons, as the bare bands' conductivity masses, averaged over each edge's carriers at 300 K", "program": "The DFT code and BoltzTraP2 26.3.1", "known_error": "In our tests against HSE06 with spin–orbit coupling, r²SCAN's mean masses were 8% off for the electrons of 12 semiconductors and 13% off for the holes of nine, which were mostly too light."}, "notes": ["A carrier's mass is the harmonic mean over directions.", "The distance to the next band is the least at one k-point, among the states within 0.1 eV of the edge.", "Spin–orbit coupling on its heavy atoms can change the masses markedly.", "Spin–orbit coupling splits a degenerate valence top, and can make the holes' density-of-states mass lighter.", "Coordinates of k are in the reciprocal axes of the conventional cell.", "The remaining notes are on the crystal's structure and ground state.", "Without spin–orbit coupling, a narrow gap in r²SCAN+rVV10 of a compound of Sb, Te, Hg or Tl can be too wide as well as too narrow.", "With spin–orbit coupling a gap in r²SCAN+rVV10 is usually too narrow, so it needn't be nearer the real one than the gap without."], "values": {"electron_mass_mₑ": 0.17, "electron_masses_by_direction_mₑ": {"in the ab plane": 0.12, "along c": 31}, "electron_density_of_states_mass_mₑ": 0.39, "effective_density_of_conduction_states_at_300_K_per_cm3": 6.2e+18, "conduction_bottom_at": "zone-boundary point k = (0, 0, 1.5)", "distance_to_the_next_conduction_band_eV": 0.92, "hole_mass_mₑ": 0.66, "hole_masses_by_direction_mₑ": {"in the ab plane": 0.44, "along c": 40}, "hole_density_of_states_mass_mₑ": 1.6, "effective_density_of_valence_states_at_300_K_per_cm3": 5e+19, "valence_top_at": "Γ", "distance_to_the_next_valence_band_eV": 0.0}, "structure": {"cell": {"a": 4.613, "c": 43.31}, "sites": [["Ca", "6c", 0, 0, 0.0885], ["Cd", "6c", 0, 0, 0.311], ["Sb", "6c", 0, 0, 0.3796], ["I", "6c", 0, 0, 0.2059]], "relaxed_in": "r²SCAN+rVV10", "starting_structure": "a calculated one from the Alexandria database"}, "ground_state": {"method": "r²SCAN+rVV10", "program": "dft", "energy_above_hull_meV_per_atom": 9, "magnetic_order": "none"}, "notes_on_the_results": {"notes": ["Two bands meet at the valence top, to within 5 meV."]}, "run_times": {"this_property": ["r²SCAN+rVV10 single point with band energies (8 atoms, 49 k-points, bands at 30 k-points): 16 s on 4 vCPUs (Intel Xeon).", "r²SCAN+rVV10 single point with band energies, 5 runs (8 atoms, 49 k-points): from 12 s (bands at 130 k-points) to 26 s (bands at 320 k-points) on 16 vCPUs, summing to 81 s.", "BoltzTraP2, band interpolation and Boltzmann transport (8 atoms, 4 bands, 544 irreducible k-points): 14 s on 4 vCPUs (Intel Xeon).", "Together these used 24 vCPU-minutes."]}}